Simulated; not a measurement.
{"material": "amorphous SiO₂/largely crystalline HfO₂ with an oxide layer of 50% Mo and 50% Y", "family": "dipole layers between amorphous silica and largely crystalline hafnia", "design": {"dopant": "Y", "codopant": "Mo", "share": 50}, "added_cations_1e14_per_cm2": {"Mo": 3.63, "Y": 3.63}, "method": "Learned potentials made this structure. NEP89 quenched the two films, and PET-MAD relaxed them, and then, with every mass set to 25 u, melted the middle of the stack at 5000 K, held it at 3200 K for 4.5 ps, cooled it to 1400 K in 9 ps and then to 100 K, and relaxed it. r²SCAN in our DFT code at 500 eV (PAW, Γ point, dipole correction) then relaxed it for up to 12 steps, towards 0.12 eV/Å. Atoms tagged 0 stayed where the potentials put them, and those tagged 2 moved as one body. The undoped stacks' and crystalline oxides' values were calculated beforehand in our DFT code, with the same PAW files. A threshold shift is the vacuum step of a blank, which is the same stack with a layer of HfO₂, less this stack's.", "check_against_measurements": {"summary": "This method missed its check against measured shifts twice. At first, against the stack with no layer, only three of La, Al, Y, Mg and Sc had the right sign, where four were asked. The blank was brought in after that, and Ti, Ta, Sr and three lanthanides were tried, the last with Y standing in for them in the melt. Differences between layers were then 0.32 V off (root mean square), where 0.25 was allowed and predicting no change gives 0.44. Against the blank, ten of the 11 shifts were too negative, and two of the three measured as positive weren't reproduced. The most negative shift was about twice the largest reported for it, and for the four new elements with negative measured shifts, differences were no better than predicting none. So the check supports a large change's direction, and not its size. Most measured doses are unknown, and two values are inferred from abstracts. The other elements, and the gap, thickness and energy, are unchecked.", "properties": {"threshold shift": {"bar": "missed, with differences between layers 0.32 V off, where 0.25 was allowed and predicting no change gives 0.44, and two of three measured positive shifts not reproduced", "least_change_taken_as_resolved": "0.75 V"}}}, "limits": "There is no silicon channel, gate metal or fixed charge, and the layer was put at the interface by hand. The potentials have no explicit long-range electrostatics. PET-MAD's energies favour large dipoles more than r²SCAN's do, so it probably exaggerates differences between layers. The slab's free faces can set its gap. The melt's height is fixed by an assumed volume for each oxide, which the added thickness mostly repeats.", "zero_of_the_shifts": "The blank only adds HfO₂ to HfO₂, which should shift nothing, yet its vacuum step lies 0.26 ± 0.05 V from that of the stack with no layer, for an unknown cause. So the zero of these shifts is unsure by about that much, and those from the blank were mostly more negative than the measured ones. This layer's mean shift is negative from the blank and positive from the stack with no layer, so the calculation doesn't show which way it moves a threshold.", "cells": 128, "threshold_shift_V": {"mean": -0.226, "standard_error": 0.074}, "added_thickness_angstrom": {"mean": 3.536, "standard_error": 0.024}, "slab_gap_r2SCAN_plus_HSE06_opening_eV": {"mean": 3.356, "standard_error": 0.05}, "energy_per_cation_from_crystalline_oxide_eV": {"mean": -0.295, "standard_error": 0.033}, "single_cells_shifts_V": [-0.33, -1.03, 0.16, -0.2, -0.05, 1.58, 0.79, -0.58, -1.47, -1.62, -1.8, -0.74, 0.17, -0.07, 0.53, -0.65, -1.13, -0.89, 1.29, 0.15, 0.15, -0.11, -0.15, 0.81, -1.8, -0.12, 0.64, -0.29, -0.61, 0.01, 0.06, -1.01, -0.35, -0.57, 0.72, -0.02, -0.31, 0.37, 0.7, -0.52, -0.7, 1.68, -0.33, -0.96, -1.34, -0.72, 0.05, 1.19, -1.04, 0.1, -1.45, -0.02, 1.27, -0.02, 0.75, 1.1, -0.44, -1.41, 0.51, 0.84, 0.13, -1.11, -0.4, -0.88, -0.04, -0.21, -1.33, -0.1, -1.92, 0.87, -0.19, 1.26, -0.43, 0.65, -0.67, 0.05, 0.05, -2.02, -0.69, -0.57, -0.06, -0.13, -0.62, -0.63, -0.54, -1.26, -0.32, 1.04, -0.84, -1.08, -0.64, -0.38, 0.23, 0.99, 0.93, 1.03, -0.57, -0.89, -1.28, -1.33, -0.72, 0.41, -0.39, 1.01, 1.45, 0.05, 0.34, -0.28, -0.52, -2.05, -0.27, -1.38, -0.09, -1.03, 1.13, 0.48, -0.34, 0.38, -1.37, -0.23, -0.82, 0.34, 0.78, -0.13, 0.08, 0.47, -1.35, -1.72], "report": "Means over 128 cells, each ± its standard error. Learned potentials melted, quenched and relaxed them, and r²SCAN relaxed their middles further.\nThreshold shift from the blank: −0.23 ± 0.07 V. Single cells scatter by 0.83 V, with quartiles of −0.73, −0.22 and +0.34 V.\nThat is a dipole of −0.08 ± 0.03 D for each added cation, counted positive where the hafnia's side is positive.\nFrom the stack with no layer, the shift would be +0.04 ± 0.08 V. The check against measurements didn't settle which zero is better. The two zeros give opposite signs here.\nFormal ionic charges on the same atoms, with no electronic screening, would give +0.44 ± 0.34 V from the blank.\nIn 4 of the cells, HSE06 at fixed atoms moves the shift by −0.02 ± 0.01 V. That isn't included.\nNo measured shift was compared for Mo.\nMeasured with Y alone, in other stacks: −0.14 V for 0.1 nm of its oxide, and −0.22 V for 0.7 nm (Zheng et al., IEEE Transactions on Electron Devices, 2022).\nMo: effective coordination number 4.1, with Mo–O bonds of 1.80 Å. Of its oxygens, 13% also bind Si and 43% Hf. Its depths have a standard deviation of 1.5 Å.\nY: effective coordination number 5.3, with Y–O bonds of 2.26 Å. Of its oxygens, 27% also bind Si and 48% Hf. Its depths have a standard deviation of 2.0 Å.\nAgainst the stack with no layer, Si–O–Si bridges change by +0.4 ± 0.2 a cell, and oxygens on just one Si by −0.8 ± 0.4. Against the blank, whose HfO₂ itself opens about two bridges, they change by +2.5 ± 0.2 and −4.9 ± 0.3.\nThickness added to the stack with no layer: +3.54 ± 0.02 Å. The melt was held 3.45 Å taller, by an assumed 47.6 Å³ for each added cation with its oxygen, so this thickness mostly repeats an input.\nGap of the whole slab: 3.36 ± 0.05 eV, against 5.09 in the blank. It is r²SCAN's mean of 2.30 eV, plus the 1.05 eV that HSE06 adds in 4 of the cells.\nIn r²SCAN the highest filled state lies 95% on O, with 39% in the two unmelted outer layers. In r²SCAN the lowest empty state lies 58% on Mo, 38% on O, with 0% in the two unmelted outer layers. A state's shares are as our DFT code divides it among the atoms, and another division would give other shares.\nEnergy to take in a cation from MoO₃ (space group 52, relaxed in r²SCAN in VASP) and Y₂O₃ (space group 206, relaxed in r²SCAN in VASP): −0.29 ± 0.03 eV. It includes what the fast quench leaves in the glass.\nr²SCAN's root mean square force on the melted atoms was 0.19 eV/Å before it relaxed them. The largest force left in a cell has a median of 0.11 eV/Å, and is at most 2.03.", "run_times": ["melt and quench of 2 cells with the learned potential PET-MAD, 64 runs (170 atoms): 2,051 to 5,493 s each on 4 vCPUs (AMD EPYC, Intel Xeon).", "r²SCAN relaxation in our DFT code, 128 runs (170 atoms): 131 to 1,350 s each on 16 vCPUs (AMD EPYC, Intel Xeon).", "HSE06 single point in our DFT code, 4 runs (170 atoms): 487 to 845 s each on 16 vCPUs (AMD EPYC, Intel Xeon)."]}